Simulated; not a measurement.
{"material": "amorphous Al₀.₅Si₀.₅N₁.₁₇ on 4H-SiC", "family": "amorphous insulators on GaN and silicon carbide", "design": {"channel": "4H-SiC", "host": "Al", "guest": "Si", "share": 0.5, "nitrogen": 1}, "what": "one periodic stack of amorphous Al₀.₅Si₀.₅N₁.₁₇ and 4H-SiC(0001), with two interfaces", "formula": "Al30C120H24N78Si150", "method": "Quenched from the melt with the learned potential PET-MAD, and partly relaxed in r²SCAN with the channel's inner planes held. The barriers use this stack's line-up, HSE06 edges for the channel, and dielectric-dependent PBE0 edges for the vibrating glass. The channel is two mirrored halves, whose backs are capped with hydrogen and face each other across a gap.", "check_against_measurements": {"summary": "Barriers for holes were compared with 18 photoemission values from three groups, mostly of simple oxides on GaN. A change of insulator within one group's values was 0.63 eV off, against 1.03 eV for predicting no change, but among the metal oxides alone it was hardly better than predicting no change. Barriers for electrons failed the same check (1.6 eV off, no better than no change), and oxynitrides, the interface's own dipole and the other properties are unchecked.", "properties": {"barrier for holes": {"bar": "missed, with an error in a change of 0.63 eV, where 0.5 was allowed and predicting no change gives 1.03", "least_change_taken_as_resolved": "0.65 eV"}}, "failed": {"barrier for electrons": "an error in a change of 1.63 eV, against a bar of 0.50 and 1.60 for predicting no change"}}, "known_limit": "Against 12 measured cases on GaN and SiC, ten of this method's conduction edges were within about 0.8 eV, as often high as low. MgO's was about 3 eV too low, and that of an oxide of Al and Ti 1.5 eV too high. So a change in the barrier for electrons between insulators was no better than predicting none.", "caveats": ["By our own rule, a cell is partly crystallised if its cations' strongest Bragg peak is over half a perfect crystal's. Glassy ones have 0.15 to 0.4 of it, and some lie between.", "The hybrid's gaps of these glasses can miss those of real films by about 2 eV either way. Silica's is 9.9 eV against a measured 8.9 (Afanas'ev and Stesmans, 2000), and MgO's barriers on GaN are 2.3 eV for holes and 0.1 for electrons, against a measured 1.2 and 2.8 (Supardan and colleagues, 2019)."], "quench_ps": 13.8, "partly_crystallised": false, "strongest_bragg_peak_of_the_cations": 0.324, "barriers_ev": {"electrons": 0.946, "holes": 0.18}, "r2scan_gap_at_one_k_point_ev": 2.02, "largest_force_left_ev_angstrom": 0.061, "structure_from_learned_potential": {"lattice_angstrom": [[9.228, 5.328, 0.0], [-9.228, 5.328, 0.0], [0.0, 0.0, 45.018]], "sites_fractional": [["Si", 0.0048, 0.5054, 0.6099], ["Si", 0.1675, 0.8363, 0.61], ["Si", 0.0012, 0.0035, 0.6094], ["Si", 0.172, 0.3381, 0.6095], ["Si", 0.3298, 0.6672, 0.609], ["Si", 0.3324, 0.1671, 0.6092], ["Si", 0.5067, 0.5043, 0.6097], ["Si", 0.6671, 0.8399, 0.6071], ["Si", 0.4977, 1.0, 0.6078], ["Si", 0.6598, 0.3277, 0.6101], ["Si", 0.8338, 0.6764, 0.6088], ["Si", 0.8367, 0.1717, 0.6078], ["C", 0.1663, 0.6697, 0.5946], ["C", 0.3333, 0.0016, 0.5946], ["C", 0.1674, 0.1694, 0.5956], ["C", 0.338, 0.5034, 0.5955], ["C", 0.4977, 0.8343, 0.5946], ["C", 0.4998, 0.3347, 0.5953], ["C", 0.6673, 0.672, 0.5943], ["C", 0.8358, 0.0047, 0.5942], ["C", 0.6665, 0.1676, 0.5947], ["C", 0.8312, 0.501, 0.5977], ["C", 0.0027, 0.8382, 0.5946], ["C", 0.0039, 0.3383, 0.5952], ["Si", 0.1663, 0.6671, 0.5529], ["Si", 0.333, 0.9999, 0.5528], ["Si", 0.1667, 0.1669, 0.5532], ["Si", 0.3342, 0.5004, 0.5532], ["Si", 0.4992, 0.8332, 0.5526], ["Si", 0.5, 0.3336, 0.5531], ["Si", 0.6666, 0.6675, 0.5526], ["Si", 0.8341, 0.0007, 0.5525], ["Si", 0.6664, 0.1671, 0.5527], ["Si", 0.8328, 0.4999, 0.5538], ["Si", 0.0008, 0.8344, 0.553], ["Si", 0.001, 0.3344, 0.553], ["C", 0.1667, 0.5, 0.5389], ["C", 0.3333, 0.8333, 0.5389], ["C", 0.1667, 1.0, 0.5389], ["C", 0.3333, 0.3333, 0.5389], ["C", 0.5, 0.6667, 0.5389], ["C", 0.5, 0.1667, 0.5389], ["C", 0.6667, 0.5, 0.5389], ["C", 0.8333, 0.8333, 0.5389], ["C", 0.6667, 1.0, 0.5389], ["C", 0.8333, 0.3333, 0.5389], ["C", 0.0, 0.6667, 0.5389], ["C", 0.0, 0.1667, 0.5389], ["Si", 0.1667, 0.5, 0.4969], ["Si", 0.3333, 0.8333, 0.4969], ["Si", 0.1667, 1.0, 0.4969], ["Si", 0.3333, 0.3333, 0.4969], ["Si", 0.5, 0.6667, 0.4969], ["Si", 0.5, 0.1667, 0.4969], ["Si", 0.6667, 0.5, 0.4969], ["Si", 0.8333, 0.8333, 0.4969], ["Si", 0.6667, 1.0, 0.4969], ["Si", 0.8333, 0.3333, 0.4969], ["Si", 0.0, 0.6667, 0.4969], ["Si", 0.0, 0.1667, 0.4969], ["C", 0.1667, 0.6667, 0.4829], ["C", 0.3333, 0.0, 0.4829], ["C", 0.1667, 0.1667, 0.4829], ["C", 0.3333, 0.5, 0.4829], ["C", 0.5, 0.8333, 0.4829], ["C", 0.5, 0.3333, 0.4829], ["C", 0.6667, 0.6667, 0.4829], ["C", 0.8333, 0.0, 0.4829], ["C", 0.6667, 0.1667, 0.4829], ["C", 0.8333, 0.5, 0.4829], ["C", 0.0, 0.8333, 0.4829], ["C", 0.0, 0.3333, 0.4829], ["Si", 0.1667, 0.6667, 0.4409], ["Si", 0.3333, 0.0, 0.4409], ["Si", 0.1667, 0.1667, 0.4409], ["Si", 0.3333, 0.5, 0.4409], ["Si", 0.5, 0.8333, 0.4409], ["Si", 0.5, 0.3333, 0.4409], ["Si", 0.6667, 0.6667, 0.4409], ["Si", 0.8333, 0.0, 0.4409], ["Si", 0.6667, 0.1667, 0.4409], ["Si", 0.8333, 0.5, 0.4409], ["Si", 0.0, 0.8333, 0.4409], ["Si", 0.0, 0.3333, 0.4409], ["C", 1.0, 0.5, 0.4271], ["C", 0.1667, 0.8333, 0.4271], ["C", 0.0, 0.0, 0.4271], ["C", 0.1667, 0.3333, 0.4271], ["C", 0.3333, 0.6667, 0.4271], ["C", 0.3333, 0.1667, 0.4271], ["C", 0.5, 0.5, 0.4271], ["C", 0.6667, 0.8333, 0.4271], ["C", 0.5, 1.0, 0.4271], ["C", 0.6667, 0.3333, 0.4271], ["C", 0.8333, 0.6667, 0.4271], ["C", 0.8333, 0.1667, 0.4271], ["Si", 1.0, 0.5, 0.385], ["Si", 0.1667, 0.8333, 0.385], ["Si", 0.0, 0.0, 0.385], ["Si", 0.1667, 0.3333, 0.385], ["Si", 0.3333, 0.6667, 0.385], ["Si", 0.3333, 0.1667, 0.385], ["Si", 0.5, 0.5, 0.385], ["Si", 0.6667, 0.8333, 0.385], ["Si", 0.5, 1.0, 0.385], ["Si", 0.6667, 0.3333, 0.385], ["Si", 0.8333, 0.6667, 0.385], ["Si", 0.8333, 0.1667, 0.385], ["C", 0.1667, 0.6667, 0.371], ["C", 0.3333, 0.0, 0.371], ["C", 0.1667, 0.1667, 0.371], ["C", 0.3333, 0.5, 0.371], ["C", 0.5, 0.8333, 0.371], ["C", 0.5, 0.3333, 0.371], ["C", 0.6667, 0.6667, 0.371], ["C", 0.8333, 0.0, 0.371], ["C", 0.6667, 0.1667, 0.371], ["C", 0.8333, 0.5, 0.371], ["C", 0.0, 0.8333, 0.371], ["C", 0.0, 0.3333, 0.371], ["H", 0.1667, 0.6667, 0.3472], ["H", 0.3333, 0.0, 0.3472], ["H", 0.1667, 0.1667, 0.3472], ["H", 0.3333, 0.5, 0.3472], ["H", 0.5, 0.8333, 0.3472], ["H", 0.5, 0.3333, 0.3472], ["H", 0.6667, 0.6667, 0.3472], ["H", 0.8333, 0.0, 0.3472], ["H", 0.6667, 0.1667, 0.3472], ["H", 0.8333, 0.5, 0.3472], ["H", 0.0, 0.8333, 0.3472], ["H", 0.0, 0.3333, 0.3472], ["Si", 0.0004, 0.5, 0.9994], ["Si", 0.1649, 0.8336, 0.0003], ["Si", 0.9987, 0.0015, 0.0016], ["Si", 0.1676, 0.3346, 0.0007], ["Si", 0.3312, 0.6662, 0.9992], ["Si", 0.331, 0.1675, 0.0007], ["Si", 0.5005, 0.5025, 0.9977], ["Si", 0.6663, 0.8336, 0.9999], ["Si", 0.4999, 0.002, 0.0006], ["Si", 0.667, 0.3369, 0.9994], ["Si", 0.8337, 0.6691, 0.9996], ["Si", 0.8329, 0.1667, 0.9991], ["C", 0.166, 0.6683, 0.0141], ["C", 0.3326, 0.0008, 0.0141], ["C", 0.1656, 0.1663, 0.0146], ["C", 0.3347, 0.5014, 0.0139], ["C", 0.5004, 0.8346, 0.0135], ["C", 0.4984, 0.3342, 0.0133], ["C", 0.6667, 0.668, 0.0133], ["C", 0.8322, 0.0003, 0.0141], ["C", 0.6672, 0.1693, 0.0136], ["C", 0.833, 0.5024, 0.0135], ["C", 0.9988, 0.8341, 0.0141], ["C", 0.999, 0.3323, 0.0141], ["Si", 0.1666, 0.6667, 0.0557], ["Si", 0.3334, 0.0001, 0.0561], ["Si", 0.1666, 0.1668, 0.0564], ["Si", 0.3338, 0.5004, 0.0555], ["Si", 0.5001, 0.8333, 0.0557], ["Si", 0.4997, 0.3337, 0.0555], ["Si", 0.6664, 0.6667, 0.0556], ["Si", 0.833, 0.0, 0.0561], ["Si", 0.6671, 0.1675, 0.0557], ["Si", 0.8333, 0.5005, 0.0556], ["Si", 0.9995, 0.833, 0.0562], ["Si", 0.9997, 0.3333, 0.0557], ["C", 0.1667, 0.5, 0.0698], ["C", 0.3333, 0.8333, 0.0698], ["C", 0.1667, 1.0, 0.0698], ["C", 0.3333, 0.3333, 0.0698], ["C", 0.5, 0.6667, 0.0698], ["C", 0.5, 0.1667, 0.0698], ["C", 0.6667, 0.5, 0.0698], ["C", 0.8333, 0.8333, 0.0698], ["C", 0.6667, 1.0, 0.0698], ["C", 0.8333, 0.3333, 0.0698], ["C", 0.0, 0.6667, 0.0698], ["C", 0.0, 0.1667, 0.0698], ["Si", 0.1667, 0.5, 0.1119], ["Si", 0.3333, 0.8333, 0.1119], ["Si", 0.1667, 1.0, 0.1119], ["Si", 0.3333, 0.3333, 0.1119], ["Si", 0.5, 0.6667, 0.1119], ["Si", 0.5, 0.1667, 0.1119], ["Si", 0.6667, 0.5, 0.1119], ["Si", 0.8333, 0.8333, 0.1119], ["Si", 0.6667, 1.0, 0.1119], ["Si", 0.8333, 0.3333, 0.1119], ["Si", 0.0, 0.6667, 0.1119], ["Si", 0.0, 0.1667, 0.1119], ["C", 0.1667, 0.6667, 0.1259], ["C", 0.3333, 0.0, 0.1259], ["C", 0.1667, 0.1667, 0.1259], ["C", 0.3333, 0.5, 0.1259], ["C", 0.5, 0.8333, 0.1259], ["C", 0.5, 0.3333, 0.1259], ["C", 0.6667, 0.6667, 0.1259], ["C", 0.8333, 0.0, 0.1259], ["C", 0.6667, 0.1667, 0.1259], ["C", 0.8333, 0.5, 0.1259], ["C", 0.0, 0.8333, 0.1259], ["C", 0.0, 0.3333, 0.1259], ["Si", 0.1667, 0.6667, 0.1678], ["Si", 0.3333, 0.0, 0.1678], ["Si", 0.1667, 0.1667, 0.1678], ["Si", 0.3333, 0.5, 0.1678], ["Si", 0.5, 0.8333, 0.1678], ["Si", 0.5, 0.3333, 0.1678], ["Si", 0.6667, 0.6667, 0.1678], ["Si", 0.8333, 0.0, 0.1678], ["Si", 0.6667, 0.1667, 0.1678], ["Si", 0.8333, 0.5, 0.1678], ["Si", 0.0, 0.8333, 0.1678], ["Si", 0.0, 0.3333, 0.1678], ["C", 1.0, 0.5, 0.1817], ["C", 0.1667, 0.8333, 0.1817], ["C", 0.0, 0.0, 0.1817], ["C", 0.1667, 0.3333, 0.1817], ["C", 0.3333, 0.6667, 0.1817], ["C", 0.3333, 0.1667, 0.1817], ["C", 0.5, 0.5, 0.1817], ["C", 0.6667, 0.8333, 0.1817], ["C", 0.5, 1.0, 0.1817], ["C", 0.6667, 0.3333, 0.1817], ["C", 0.8333, 0.6667, 0.1817], ["C", 0.8333, 0.1667, 0.1817], ["Si", 1.0, 0.5, 0.2237], ["Si", 0.1667, 0.8333, 0.2237], ["Si", 0.0, 0.0, 0.2237], ["Si", 0.1667, 0.3333, 0.2237], ["Si", 0.3333, 0.6667, 0.2237], ["Si", 0.3333, 0.1667, 0.2237], ["Si", 0.5, 0.5, 0.2237], ["Si", 0.6667, 0.8333, 0.2237], ["Si", 0.5, 1.0, 0.2237], ["Si", 0.6667, 0.3333, 0.2237], ["Si", 0.8333, 0.6667, 0.2237], ["Si", 0.8333, 0.1667, 0.2237], ["C", 0.1667, 0.6667, 0.2377], ["C", 0.3333, 0.0, 0.2377], ["C", 0.1667, 0.1667, 0.2377], ["C", 0.3333, 0.5, 0.2377], ["C", 0.5, 0.8333, 0.2377], ["C", 0.5, 0.3333, 0.2377], ["C", 0.6667, 0.6667, 0.2377], ["C", 0.8333, 0.0, 0.2377], ["C", 0.6667, 0.1667, 0.2377], ["C", 0.8333, 0.5, 0.2377], ["C", 0.0, 0.8333, 0.2377], ["C", 0.0, 0.3333, 0.2377], ["H", 0.1667, 0.6667, 0.2615], ["H", 0.3333, 0.0, 0.2615], ["H", 0.1667, 0.1667, 0.2615], ["H", 0.3333, 0.5, 0.2615], ["H", 0.5, 0.8333, 0.2615], ["H", 0.5, 0.3333, 0.2615], ["H", 0.6667, 0.6667, 0.2615], ["H", 0.8333, 0.0, 0.2615], ["H", 0.6667, 0.1667, 0.2615], ["H", 0.8333, 0.5, 0.2615], ["H", 0.0, 0.8333, 0.2615], ["H", 0.0, 0.3333, 0.2615], ["Al", 0.8543, 0.5047, 0.9449], ["N", 0.4947, 0.8101, 0.9043], ["N", 0.1698, 0.3283, 0.9628], ["N", 0.4818, 0.3609, 0.6952], ["Si", 0.8504, 0.1692, 0.7862], ["Al", 0.9797, 0.673, 0.6651], ["N", 0.4713, 0.0423, 0.8636], ["N", 0.3587, 0.476, 0.8669], ["Al", 0.8585, 0.6894, 0.8888], ["N", 0.6711, 0.3398, 0.9605], ["Al", 0.5106, 0.34, 0.7355], ["N", 0.7682, 0.2586, 0.8458], ["Al", 0.526, 0.4598, 0.8781], ["N", 0.2714, 0.2883, 0.8102], ["N", 0.0229, 0.9929, 0.7475], ["N", 0.6413, 0.4118, 0.8557], ["Si", 0.5328, 0.7775, 0.772], ["N", 0.6889, 0.0488, 0.6972], ["N", 0.9908, 0.0025, 0.649], ["N", 0.8486, 0.6839, 0.9595], ["Al", 0.0844, 0.1349, 0.8209], ["Si", 0.0002, 0.0105, 0.8946], ["Al", 0.923, 0.8319, 0.7221], ["Al", 0.1681, 0.3361, 0.887], ["Si", 0.6697, 0.8878, 0.7115], ["N", 0.1638, 0.3337, 0.7477], ["Si", 0.953, 0.3443, 0.8364], ["N", 0.673, 0.8562, 0.6464], ["N", 0.1625, 0.8614, 0.9617], ["N", 0.6781, 0.3242, 0.735], ["N", 0.5224, 0.5059, 0.9601], ["N", 0.6765, 0.0559, 0.8022], ["N", 0.5098, 0.7605, 0.6976], ["N", 0.5019, 0.0338, 0.7506], ["N", 0.3314, 0.1557, 0.6473], ["Si", 0.3155, 0.3384, 0.6793], ["N", 0.4684, 0.3067, 0.9043], ["N", 0.67, 0.6725, 0.898], ["Al", 0.1709, 0.1691, 0.7349], ["N", 0.525, 0.512, 0.6484], ["Si", 0.0046, 0.8425, 0.946], ["N", 0.9823, 0.5464, 0.739], ["N", 0.6505, 0.7482, 0.7956], ["N", 0.9067, 0.0515, 0.8], ["N", 0.8294, 0.17, 0.6467], ["Si", 0.0148, 0.3129, 0.731], ["Al", 0.4988, 0.3384, 0.9438], ["N", 0.6706, 0.8364, 0.9596], ["N", 0.9827, 0.5002, 0.8527], ["Si", 0.9524, 0.6026, 0.8282], ["Si", 0.1686, 0.4951, 0.6681], ["Si", 0.6213, 0.4436, 0.6699], ["N", 0.1102, 0.956, 0.805], ["N", 0.8567, 0.2009, 0.7483], ["N", 0.3906, 0.6387, 0.7526], ["N", 0.8118, 0.1386, 0.961], ["N", 0.1686, 0.1724, 0.6931], ["Si", 0.6715, 0.0189, 0.6605], ["N", 0.5266, 0.1969, 0.8041], ["Si", 0.464, 0.1347, 0.6646], ["Si", 0.0653, 0.8816, 0.77], ["N", 0.352, 0.0028, 0.9115], ["Al", 0.1738, 0.0043, 0.6712], ["N", 0.3084, 0.4931, 0.6914], ["N", 0.0137, 0.5091, 0.649], ["N", 0.8731, 0.7421, 0.7628], ["Si", 0.3791, 0.8957, 0.8862], ["N", 0.9957, 0.0049, 0.9609], ["Si", 0.6695, 0.3341, 0.8251], ["Al", 0.4817, 0.6533, 0.6644], ["Al", 0.7676, 0.3723, 0.88], ["N", 0.0375, 0.0212, 0.8573], ["Al", 0.6745, 0.177, 0.9439], ["N", 0.3284, 0.6632, 0.9617], ["N", 0.3396, 0.1699, 0.7487], ["N", 0.636, 0.3017, 0.6505], ["Al", 0.6964, 0.6015, 0.7838], ["Si", 0.0421, 0.8919, 0.838], ["N", 0.1952, 0.8601, 0.7492], ["Si", 0.6669, 0.8435, 0.8899], ["Si", 0.1603, 0.1818, 0.9467], ["N", 0.8853, 0.5415, 0.9046], ["N", 0.1662, 0.8348, 0.6484], ["N", 0.2291, 0.6847, 0.7025], ["N", 0.512, 0.4473, 0.7696], ["Si", 0.3263, 0.9991, 0.9479], ["N", 0.6674, 0.2106, 0.9052], ["N", 0.9508, 0.3422, 0.7985], ["Si", 0.2633, 0.4162, 0.8325], ["Al", 0.0708, 0.5822, 0.888], ["Al", 0.4827, 0.8196, 0.9459], ["N", 0.4214, 0.8417, 0.7951], ["N", 0.1636, 0.4878, 0.9062], ["Si", 0.1157, 0.7202, 0.7234], ["Al", 0.3213, 0.4618, 0.7726], ["Al", 0.6757, 0.1441, 0.7314], ["N", 0.0834, 0.3023, 0.8482], ["N", 0.8374, 0.702, 0.6464], ["Al", 0.4047, 0.2594, 0.7888], ["N", 0.0899, 0.6608, 0.8015], ["Al", 0.7223, 0.9134, 0.8183], ["Al", 0.9481, 0.495, 0.7793], ["N", 0.4867, 0.0004, 0.9611], ["N", 0.6756, 0.8913, 0.7489], ["Si", 0.3499, 0.0198, 0.735], ["N", 0.797, 0.4975, 0.8041], ["Si", 0.8212, 0.4644, 0.7212], ["N", 0.0032, 0.4967, 0.9621], ["N", 0.3223, 0.6626, 0.6474], ["Al", 0.3375, 0.6289, 0.8868], ["N", 0.8024, 0.8543, 0.6975], ["N", 0.2472, 0.734, 0.8752], ["N", 0.2853, 0.5466, 0.8082], ["N", 0.1739, 0.3438, 0.6481], ["N", 0.8255, 0.9773, 0.9084], ["Al", 0.3185, 0.825, 0.67], ["Al", 0.8534, 0.3463, 0.6668], ["Si", 0.5179, 0.0376, 0.7885], ["N", 0.999, 0.3389, 0.6933], ["Al", 0.0208, 0.1837, 0.6687], ["Al", 0.6657, 0.6655, 0.9419], ["N", 0.5036, 0.0009, 0.6477], ["Al", 0.839, 0.9089, 0.7686], ["Si", 0.4939, 0.1626, 0.8938], ["N", 0.6756, 0.9133, 0.8561], ["N", 0.8025, 0.5012, 0.6858], ["Si", 0.825, 0.9993, 0.9459], ["Si", 0.2627, 0.6906, 0.8032], ["Si", 0.3589, 0.6399, 0.7159], ["Al", 0.165, 0.4951, 0.9469], ["N", 0.1246, 0.1742, 0.9101], ["N", 0.9338, 0.7249, 0.8492], ["N", 0.9977, 0.8578, 0.9091], ["N", 0.3197, 0.162, 0.9601], ["N", 0.3594, 0.0192, 0.6947], ["Al", 0.6397, 0.064, 0.8486], ["N", 0.0339, 0.7845, 0.6996], ["Si", 0.8285, 0.8479, 0.6606]]}, "structure_after_r2scan": {"lattice_angstrom": [[9.228, 5.328, 0.0], [-9.228, 5.328, 0.0], [0.0, 0.0, 45.018]], "sites_fractional": [["Si", 0.0042, 0.5025, 0.6099], ["Si", 0.1669, 0.8334, 0.6099], ["Si", 0.0001, 0.0007, 0.6092], ["Si", 0.171, 0.335, 0.6094], ["Si", 0.3292, 0.6642, 0.6088], ["Si", 0.3317, 0.1644, 0.6092], ["Si", 0.5061, 0.5013, 0.6094], ["Si", 0.6665, 0.8371, 0.607], ["Si", 0.4975, 0.9975, 0.6076], ["Si", 0.6592, 0.325, 0.61], ["Si", 0.8334, 0.6736, 0.6088], ["Si", 0.8355, 0.1687, 0.6078], ["C", 0.1657, 0.667, 0.5946], ["C", 0.3329, 0.9993, 0.5946], ["C", 0.1669, 0.1669, 0.5955], ["C", 0.337, 0.5006, 0.5954], ["C", 0.4973, 0.8318, 0.5946], ["C", 0.4992, 0.332, 0.5952], ["C", 0.6669, 0.6695, 0.5942], ["C", 0.8349, 0.0022, 0.5941], ["C", 0.666, 0.1654, 0.5946], ["C", 0.8309, 0.4987, 0.5977], ["C", 0.0023, 0.8358, 0.5946], ["C", 0.0029, 0.3357, 0.5952], ["Si", 0.1662, 0.6667, 0.553], ["Si", 0.3329, 0.9995, 0.5529], ["Si", 0.1666, 0.1665, 0.5532], ["Si", 0.3341, 0.5, 0.5532], ["Si", 0.499, 0.8327, 0.5526], ["Si", 0.4998, 0.3331, 0.5531], ["Si", 0.6666, 0.6672, 0.5526], ["Si", 0.8341, 0.0004, 0.5525], ["Si", 0.6663, 0.1667, 0.5527], ["Si", 0.8327, 0.4995, 0.5539], ["Si", 0.0008, 0.8341, 0.553], ["Si", 0.0009, 0.334, 0.5531], ["C", 0.1667, 0.5, 0.5389], ["C", 0.3333, 0.8333, 0.5389], ["C", 0.1667, 1.0, 0.5389], ["C", 0.3333, 0.3333, 0.5389], ["C", 0.5, 0.6667, 0.5389], ["C", 0.5, 0.1667, 0.5389], ["C", 0.6667, 0.5, 0.5389], ["C", 0.8333, 0.8333, 0.5389], ["C", 0.6667, 1.0, 0.5389], ["C", 0.8333, 0.3333, 0.5389], ["C", 0.0, 0.6667, 0.5389], ["C", 0.0, 0.1667, 0.5389], ["Si", 0.1667, 0.5, 0.4969], ["Si", 0.3333, 0.8333, 0.4969], ["Si", 0.1667, 1.0, 0.4969], ["Si", 0.3333, 0.3333, 0.4969], ["Si", 0.5, 0.6667, 0.4969], ["Si", 0.5, 0.1667, 0.4969], ["Si", 0.6667, 0.5, 0.4969], ["Si", 0.8333, 0.8333, 0.4969], ["Si", 0.6667, 1.0, 0.4969], ["Si", 0.8333, 0.3333, 0.4969], ["Si", 0.0, 0.6667, 0.4969], ["Si", 0.0, 0.1667, 0.4969], ["C", 0.1667, 0.6667, 0.4829], ["C", 0.3333, 0.0, 0.4829], ["C", 0.1667, 0.1667, 0.4829], ["C", 0.3333, 0.5, 0.4829], ["C", 0.5, 0.8333, 0.4829], ["C", 0.5, 0.3333, 0.4829], ["C", 0.6667, 0.6667, 0.4829], ["C", 0.8333, 0.0, 0.4829], ["C", 0.6667, 0.1667, 0.4829], ["C", 0.8333, 0.5, 0.4829], ["C", 0.0, 0.8333, 0.4829], ["C", 0.0, 0.3333, 0.4829], ["Si", 0.1667, 0.6667, 0.4409], ["Si", 0.3333, 0.0, 0.4409], ["Si", 0.1667, 0.1667, 0.4409], ["Si", 0.3333, 0.5, 0.4409], ["Si", 0.5, 0.8333, 0.4409], ["Si", 0.5, 0.3333, 0.4409], ["Si", 0.6667, 0.6667, 0.4409], ["Si", 0.8333, 0.0, 0.4409], ["Si", 0.6667, 0.1667, 0.4409], ["Si", 0.8333, 0.5, 0.4409], ["Si", 0.0, 0.8333, 0.4409], ["Si", 0.0, 0.3333, 0.4409], ["C", 1.0, 0.5, 0.4271], ["C", 0.1667, 0.8333, 0.4271], ["C", 0.0, 0.0, 0.4271], ["C", 0.1667, 0.3333, 0.4271], ["C", 0.3333, 0.6667, 0.4271], ["C", 0.3333, 0.1667, 0.4271], ["C", 0.5, 0.5, 0.4271], ["C", 0.6667, 0.8333, 0.4271], ["C", 0.5, 1.0, 0.4271], ["C", 0.6667, 0.3333, 0.4271], ["C", 0.8333, 0.6667, 0.4271], ["C", 0.8333, 0.1667, 0.4271], ["Si", 1.0, 0.5, 0.385], ["Si", 0.1667, 0.8333, 0.385], ["Si", 0.0, 0.0, 0.385], ["Si", 0.1667, 0.3333, 0.385], ["Si", 0.3333, 0.6667, 0.385], ["Si", 0.3333, 0.1667, 0.385], ["Si", 0.5, 0.5, 0.385], ["Si", 0.6667, 0.8333, 0.385], ["Si", 0.5, 1.0, 0.385], ["Si", 0.6667, 0.3333, 0.385], ["Si", 0.8333, 0.6667, 0.385], ["Si", 0.8333, 0.1667, 0.385], ["C", 0.1667, 0.6667, 0.371], ["C", 0.3333, 0.0, 0.371], ["C", 0.1667, 0.1667, 0.371], ["C", 0.3333, 0.5, 0.371], ["C", 0.5, 0.8333, 0.371], ["C", 0.5, 0.3333, 0.371], ["C", 0.6667, 0.6667, 0.371], ["C", 0.8333, 0.0, 0.371], ["C", 0.6667, 0.1667, 0.371], ["C", 0.8333, 0.5, 0.371], ["C", 0.0, 0.8333, 0.371], ["C", 0.0, 0.3333, 0.371], ["H", 0.1667, 0.6667, 0.3472], ["H", 0.3333, 0.0, 0.3472], ["H", 0.1667, 0.1667, 0.3472], ["H", 0.3333, 0.5, 0.3472], ["H", 0.5, 0.8333, 0.3472], ["H", 0.5, 0.3333, 0.3472], ["H", 0.6667, 0.6667, 0.3472], ["H", 0.8333, 0.0, 0.3472], ["H", 0.6667, 0.1667, 0.3472], ["H", 0.8333, 0.5, 0.3472], ["H", 0.0, 0.8333, 0.3472], ["H", 0.0, 0.3333, 0.3472], ["Si", 0.0006, 0.4983, 0.9993], ["Si", 0.1644, 0.832, 0.0003], ["Si", 0.9983, 0.0, 0.0016], ["Si", 0.1674, 0.3328, 0.0005], ["Si", 0.3303, 0.6641, 0.999], ["Si", 0.3306, 0.1658, 0.0007], ["Si", 0.5002, 0.5007, 0.9976], ["Si", 0.6657, 0.8319, 0.9999], ["Si", 0.4993, 0.0002, 0.0005], ["Si", 0.6671, 0.3354, 0.9994], ["Si", 0.8336, 0.6674, 0.9997], ["Si", 0.8326, 0.165, 0.999], ["C", 0.1657, 0.667, 0.014], ["C", 0.3323, 0.9995, 0.014], ["C", 0.1654, 0.1648, 0.0145], ["C", 0.3343, 0.4999, 0.0138], ["C", 0.4999, 0.8332, 0.0133], ["C", 0.4983, 0.3327, 0.0132], ["C", 0.6665, 0.6666, 0.0133], ["C", 0.8319, 0.9987, 0.014], ["C", 0.6669, 0.1678, 0.0134], ["C", 0.8332, 0.5011, 0.0135], ["C", 0.9986, 0.8331, 0.0141], ["C", 0.999, 0.331, 0.014], ["Si", 0.1665, 0.6666, 0.0557], ["Si", 0.3333, 0.9999, 0.0561], ["Si", 0.1665, 0.1665, 0.0563], ["Si", 0.3337, 0.5002, 0.0555], ["Si", 0.4999, 0.8329, 0.0556], ["Si", 0.4995, 0.3333, 0.0555], ["Si", 0.6663, 0.6664, 0.0556], ["Si", 0.833, 0.9998, 0.056], ["Si", 0.667, 0.1672, 0.0556], ["Si", 0.8333, 0.5002, 0.0556], ["Si", 0.9994, 0.8327, 0.0562], ["Si", 0.9996, 0.3329, 0.0556], ["C", 0.1667, 0.5, 0.0698], ["C", 0.3333, 0.8333, 0.0698], ["C", 0.1667, 1.0, 0.0698], ["C", 0.3333, 0.3333, 0.0698], ["C", 0.5, 0.6667, 0.0698], ["C", 0.5, 0.1667, 0.0698], ["C", 0.6667, 0.5, 0.0698], ["C", 0.8333, 0.8333, 0.0698], ["C", 0.6667, 1.0, 0.0698], ["C", 0.8333, 0.3333, 0.0698], ["C", 0.0, 0.6667, 0.0698], ["C", 0.0, 0.1667, 0.0698], ["Si", 0.1667, 0.5, 0.1119], ["Si", 0.3333, 0.8333, 0.1119], ["Si", 0.1667, 1.0, 0.1119], ["Si", 0.3333, 0.3333, 0.1119], ["Si", 0.5, 0.6667, 0.1119], ["Si", 0.5, 0.1667, 0.1119], ["Si", 0.6667, 0.5, 0.1119], ["Si", 0.8333, 0.8333, 0.1119], ["Si", 0.6667, 1.0, 0.1119], ["Si", 0.8333, 0.3333, 0.1119], ["Si", 0.0, 0.6667, 0.1119], ["Si", 0.0, 0.1667, 0.1119], ["C", 0.1667, 0.6667, 0.1259], ["C", 0.3333, 0.0, 0.1259], ["C", 0.1667, 0.1667, 0.1259], ["C", 0.3333, 0.5, 0.1259], ["C", 0.5, 0.8333, 0.1259], ["C", 0.5, 0.3333, 0.1259], ["C", 0.6667, 0.6667, 0.1259], ["C", 0.8333, 0.0, 0.1259], ["C", 0.6667, 0.1667, 0.1259], ["C", 0.8333, 0.5, 0.1259], ["C", 0.0, 0.8333, 0.1259], ["C", 0.0, 0.3333, 0.1259], ["Si", 0.1667, 0.6667, 0.1678], ["Si", 0.3333, 0.0, 0.1678], ["Si", 0.1667, 0.1667, 0.1678], ["Si", 0.3333, 0.5, 0.1678], ["Si", 0.5, 0.8333, 0.1678], ["Si", 0.5, 0.3333, 0.1678], ["Si", 0.6667, 0.6667, 0.1678], ["Si", 0.8333, 0.0, 0.1678], ["Si", 0.6667, 0.1667, 0.1678], ["Si", 0.8333, 0.5, 0.1678], ["Si", 0.0, 0.8333, 0.1678], ["Si", 0.0, 0.3333, 0.1678], ["C", 1.0, 0.5, 0.1817], ["C", 0.1667, 0.8333, 0.1817], ["C", 0.0, 0.0, 0.1817], ["C", 0.1667, 0.3333, 0.1817], ["C", 0.3333, 0.6667, 0.1817], ["C", 0.3333, 0.1667, 0.1817], ["C", 0.5, 0.5, 0.1817], ["C", 0.6667, 0.8333, 0.1817], ["C", 0.5, 1.0, 0.1817], ["C", 0.6667, 0.3333, 0.1817], ["C", 0.8333, 0.6667, 0.1817], ["C", 0.8333, 0.1667, 0.1817], ["Si", 1.0, 0.5, 0.2237], ["Si", 0.1667, 0.8333, 0.2237], ["Si", 0.0, 0.0, 0.2237], ["Si", 0.1667, 0.3333, 0.2237], ["Si", 0.3333, 0.6667, 0.2237], ["Si", 0.3333, 0.1667, 0.2237], ["Si", 0.5, 0.5, 0.2237], ["Si", 0.6667, 0.8333, 0.2237], ["Si", 0.5, 1.0, 0.2237], ["Si", 0.6667, 0.3333, 0.2237], ["Si", 0.8333, 0.6667, 0.2237], ["Si", 0.8333, 0.1667, 0.2237], ["C", 0.1667, 0.6667, 0.2377], ["C", 0.3333, 0.0, 0.2377], ["C", 0.1667, 0.1667, 0.2377], ["C", 0.3333, 0.5, 0.2377], ["C", 0.5, 0.8333, 0.2377], ["C", 0.5, 0.3333, 0.2377], ["C", 0.6667, 0.6667, 0.2377], ["C", 0.8333, 0.0, 0.2377], ["C", 0.6667, 0.1667, 0.2377], ["C", 0.8333, 0.5, 0.2377], ["C", 0.0, 0.8333, 0.2377], ["C", 0.0, 0.3333, 0.2377], ["H", 0.1667, 0.6667, 0.2615], ["H", 0.3333, 0.0, 0.2615], ["H", 0.1667, 0.1667, 0.2615], ["H", 0.3333, 0.5, 0.2615], ["H", 0.5, 0.8333, 0.2615], ["H", 0.5, 0.3333, 0.2615], ["H", 0.6667, 0.6667, 0.2615], ["H", 0.8333, 0.0, 0.2615], ["H", 0.6667, 0.1667, 0.2615], ["H", 0.8333, 0.5, 0.2615], ["H", 0.0, 0.8333, 0.2615], ["H", 0.0, 0.3333, 0.2615], ["Al", 0.8541, 0.5017, 0.9448], ["N", 0.493, 0.8051, 0.9041], ["N", 0.1691, 0.325, 0.9626], ["N", 0.4792, 0.3556, 0.6953], ["Si", 0.8489, 0.1601, 0.7863], ["Al", 0.9783, 0.6682, 0.6651], ["N", 0.4714, 0.0366, 0.8635], ["N", 0.3576, 0.4698, 0.8667], ["Al", 0.8581, 0.6845, 0.8889], ["N", 0.6707, 0.3376, 0.9604], ["Al", 0.5083, 0.3324, 0.7355], ["N", 0.7655, 0.2499, 0.8456], ["Al", 0.5249, 0.4532, 0.878], ["N", 0.2686, 0.2791, 0.8101], ["N", 0.0217, 0.9838, 0.7475], ["N", 0.6386, 0.4028, 0.8557], ["Si", 0.5312, 0.769, 0.7721], ["N", 0.6869, 0.0425, 0.6972], ["N", 0.9893, 0.9984, 0.6487], ["N", 0.8483, 0.6815, 0.9595], ["Al", 0.082, 0.1271, 0.821], ["Si", 0.9993, 0.0058, 0.8945], ["Al", 0.9207, 0.8236, 0.7222], ["Al", 0.1693, 0.3315, 0.8868], ["Si", 0.669, 0.8813, 0.7116], ["N", 0.1632, 0.3262, 0.7472], ["Si", 0.9509, 0.3357, 0.8365], ["N", 0.6719, 0.8522, 0.6463], ["N", 0.1619, 0.8596, 0.9616], ["N", 0.676, 0.3169, 0.7347], ["N", 0.522, 0.5029, 0.9599], ["N", 0.6746, 0.0468, 0.8024], ["N", 0.5096, 0.7534, 0.6976], ["N", 0.5008, 0.0262, 0.7506], ["N", 0.3303, 0.1512, 0.6473], ["Si", 0.3126, 0.3308, 0.6794], ["N", 0.466, 0.3007, 0.9044], ["N", 0.6697, 0.6684, 0.898], ["Al", 0.169, 0.1606, 0.7351], ["N", 0.5243, 0.5075, 0.6483], ["Si", 0.0037, 0.8399, 0.946], ["N", 0.9802, 0.5377, 0.739], ["N", 0.6507, 0.7406, 0.7955], ["N", 0.9054, 0.0426, 0.7998], ["N", 0.8278, 0.1657, 0.6467], ["Si", 0.0131, 0.306, 0.7312], ["Al", 0.4984, 0.3353, 0.9438], ["N", 0.6701, 0.8339, 0.9594], ["N", 0.9788, 0.4909, 0.853], ["Si", 0.9492, 0.594, 0.8284], ["Si", 0.1679, 0.491, 0.6684], ["Si", 0.6186, 0.4377, 0.6701], ["N", 0.1076, 0.9458, 0.8051], ["N", 0.8549, 0.1931, 0.7483], ["N", 0.3898, 0.6308, 0.7525], ["N", 0.8108, 0.1359, 0.9607], ["N", 0.1667, 0.1647, 0.6931], ["Si", 0.6702, 0.0143, 0.6605], ["N", 0.5257, 0.1892, 0.8037], ["Si", 0.4623, 0.1295, 0.6646], ["Si", 0.0637, 0.8725, 0.77], ["N", 0.3511, 0.9976, 0.9114], ["Al", 0.1717, 0.9984, 0.6713], ["N", 0.3074, 0.487, 0.6912], ["N", 0.0128, 0.5049, 0.6492], ["N", 0.8693, 0.7325, 0.7622], ["Si", 0.3774, 0.8901, 0.8858], ["N", 0.9951, 0.0025, 0.9607], ["Si", 0.6677, 0.3257, 0.8251], ["Al", 0.48, 0.6469, 0.6644], ["Al", 0.7688, 0.3673, 0.8796], ["N", 0.0365, 0.0135, 0.8573], ["Al", 0.6735, 0.1747, 0.944], ["N", 0.3276, 0.6607, 0.9614], ["N", 0.3383, 0.1616, 0.7486], ["N", 0.6331, 0.2968, 0.6505], ["Al", 0.6941, 0.5917, 0.7836], ["Si", 0.04, 0.8838, 0.838], ["N", 0.1942, 0.8518, 0.7492], ["Si", 0.6657, 0.8383, 0.8898], ["Si", 0.1597, 0.1785, 0.9465], ["N", 0.8848, 0.5367, 0.9045], ["N", 0.1648, 0.8302, 0.6483], ["N", 0.2262, 0.6753, 0.7021], ["N", 0.5083, 0.4387, 0.7696], ["Si", 0.3258, 0.9965, 0.9478], ["N", 0.6679, 0.2086, 0.9054], ["N", 0.9489, 0.3332, 0.7986], ["Si", 0.2617, 0.4079, 0.8322], ["Al", 0.0701, 0.5767, 0.8879], ["Al", 0.4816, 0.8169, 0.9457], ["N", 0.4191, 0.8331, 0.7949], ["N", 0.1633, 0.4828, 0.9058], ["Si", 0.1138, 0.7116, 0.7235], ["Al", 0.3203, 0.4535, 0.7723], ["Al", 0.6746, 0.1381, 0.7314], ["N", 0.082, 0.2939, 0.8481], ["N", 0.8364, 0.6984, 0.6464], ["Al", 0.4025, 0.2509, 0.7887], ["N", 0.088, 0.6511, 0.8019], ["Al", 0.7233, 0.9052, 0.8184], ["Al", 0.9469, 0.4862, 0.7796], ["N", 0.486, 0.9984, 0.961], ["N", 0.674, 0.8822, 0.7488], ["Si", 0.3487, 0.0118, 0.7351], ["N", 0.7953, 0.4889, 0.804], ["Si", 0.8188, 0.4583, 0.7213], ["N", 0.003, 0.4937, 0.9619], ["N", 0.3219, 0.658, 0.6472], ["Al", 0.3364, 0.6234, 0.8866], ["N", 0.8029, 0.8505, 0.6974], ["N", 0.2461, 0.7283, 0.8745], ["N", 0.284, 0.5385, 0.808], ["N", 0.1723, 0.3391, 0.6481], ["N", 0.8245, 0.9725, 0.9084], ["Al", 0.3176, 0.8198, 0.67], ["Al", 0.8525, 0.3405, 0.6673], ["Si", 0.5163, 0.0287, 0.7886], ["N", 0.9982, 0.3325, 0.6935], ["Al", 0.0191, 0.1784, 0.6689], ["Al", 0.6657, 0.6626, 0.9419], ["N", 0.5028, 0.9965, 0.6475], ["Al", 0.836, 0.8979, 0.7687], ["Si", 0.4943, 0.158, 0.8937], ["N", 0.6747, 0.9069, 0.8559], ["N", 0.7995, 0.4972, 0.686], ["Si", 0.8243, 0.9968, 0.9459], ["Si", 0.2613, 0.6824, 0.8036], ["Si", 0.3583, 0.6331, 0.7159], ["Al", 0.1644, 0.4914, 0.9465], ["N", 0.124, 0.1693, 0.9099], ["N", 0.9308, 0.7169, 0.8493], ["N", 0.9958, 0.8534, 0.9091], ["N", 0.3189, 0.1588, 0.9599], ["N", 0.3591, 0.0129, 0.6946], ["Al", 0.637, 0.0558, 0.8475], ["N", 0.0328, 0.777, 0.6997], ["Si", 0.8275, 0.844, 0.6605]]}, "definitions": "The barrier for holes is the channel's valence edge less the insulator's, and that for electrons is the insulator's conduction edge less the channel's. By our own rule, the glass's valence edge passes over one filled level for every 20 anions, which in oxides usually puts it 0.2 to 0.7 eV under the highest, and with nitrogen can put it further. Its conduction edge passes over up to as many empty levels that are spread over fewer than ten atoms.", "run_times": ["r²SCAN and HSE06 on the channel's crystal (8 atoms): 8 s on 16 vCPUs (Intel Xeon).", "melt, quench and vibrations of the glass with PET-MAD, 6 runs (130 atoms): 1,259 to 3,785 s each on 4 vCPUs (AMD EPYC, Intel Xeon).", "r²SCAN relaxation of the glass in the DFT code, 5 runs (130 atoms): 117 to 394 s each on 16 vCPUs (AMD EPYC, Intel Xeon).", "levels of the glass in the DFT code, once with HSE06 and twice with dielectric-dependent PBE0, 5 runs (130 atoms): 137 to 277 s each on 16 vCPUs (AMD EPYC, Intel Xeon).", "r²SCAN relaxation of the glass in the DFT code, with no result: 255 s on 16 vCPUs (Intel Xeon).", "melt and quench of the insulator on the channel with PET-MAD, 10 runs (306 atoms): 851 to 1,942 s each on 16 vCPUs (AMD EPYC, Intel Xeon).", "r²SCAN relaxation of the stack in the DFT code, 10 runs (402 atoms): 151 to 547 s each on 16 vCPUs (AMD EPYC, Intel Xeon)."]}